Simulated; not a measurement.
{"formula": "CsLi2I2Cl", "space_group": "Cmcm", "property": "effective masses", "method": {"name": "r²SCAN+rVV10 without spin–orbit coupling or phonons, as the bare bands' conductivity masses, averaged over each edge's carriers at 300 K", "program": "The DFT code and BoltzTraP2 26.3.1", "known_error": "In our tests against HSE06 with spin–orbit coupling, r²SCAN's mean masses were 8% off for the electrons of 12 semiconductors and 13% off for the holes of nine, which were mostly too light."}, "notes": ["A carrier's mass is the harmonic mean over directions.", "The distance to the next band is the least at one k-point, among the states within 0.1 eV of the edge.", "Spin–orbit coupling on its heavy atoms can change the masses markedly.", "Spin–orbit coupling splits a degenerate valence top, and can make the holes' density-of-states mass lighter.", "Coordinates of k are in the reciprocal axes of the conventional cell.", "The remaining notes are on the crystal's structure and ground state.", "The gap of a halide in r²SCAN+rVV10 is typically 25 to 35% too narrow, by our tests.", "With spin–orbit coupling a gap in r²SCAN+rVV10 is usually too narrow, so it needn't be nearer the real one than the gap without."], "caution": "Some of these results are doubtful; see the notes after them.", "structure": {"cell": {"a": 10.542, "b": 12.217, "c": 6.287}, "sites": [["Cs", "4c", 0, 0.1651, 0.25], ["Li", "8e", 0.3577, 0, 0], ["I", "8g", 0.2117, 0.8718, 0.25], ["Cl", "4c", 0, 0.5819, 0.25]], "relaxed_in": "r²SCAN+rVV10", "starting_structure": "a calculated one from the Alexandria database"}, "values": {"electron_mass_mₑ": 0.4, "electron_masses_by_direction_mₑ": {"along a": 0.34, "along b": 0.44, "along c": 0.46}, "electron_density_of_states_mass_mₑ": 0.4, "effective_density_of_conduction_states_at_300_K_per_cm3": 6.2e+18, "conduction_bottom_at": "Γ", "distance_to_the_next_conduction_band_eV": 0.12, "hole_mass_mₑ": 1.4, "hole_masses_by_direction_mₑ": {"along c": 0.99, "along b": 1.1, "along a": 6.5}, "hole_density_of_states_mass_mₑ": 4.0, "effective_density_of_valence_states_at_300_K_per_cm3": 2e+20, "valence_top_at": "zone-boundary point k = (0, 0, 0.5)", "distance_to_the_next_valence_band_eV": 0.0}, "ground_state": {"method": "r²SCAN+rVV10", "program": "dft", "energy_above_hull_meV_per_atom": 28, "magnetic_order": "none"}, "notes_on_the_results": {"notes": ["Two bands meet at the valence top, to within 5 meV.", "With spin–orbit coupling the valence top is at Γ, so the holes' masses may differ from these."]}, "run_times": {"this_property": ["r²SCAN+rVV10 single point with band energies, 6 runs (12 atoms, 24 k-points): from 11 s (bands at 33 k-points) to 30 s (bands at 320 k-points) on 16 vCPUs (Intel Xeon), summing to 2.0 min.", "r²SCAN+rVV10 single point with band energies (12 atoms, 24 k-points, bands at 1 k-point): 11 s on 4 vCPUs (Intel Xeon).", "BoltzTraP2, band interpolation and Boltzmann transport (12 atoms, 6 bands, 698 irreducible k-points): 15 s on 4 vCPUs (AMD EPYC).", "Together these used 33 vCPU-minutes."]}}